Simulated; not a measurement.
{"formula": "CuAlTeSe", "space_group": "Cc", "property": "large polarons", "method": {"name": "r²SCAN, by Fröhlich's model and Feynman's solution of it, from the band masses, the Born charges and the vibrations at Γ", "program": "dft", "known_error": "In our tests on six simple semiconductors and halides, the electrons' coupling lay within 20% of the value that follows from measurements in five (listed by Devreese, arXiv:cond-mat/0004497) and was half of it in CuCl (whose measured phonon we took from memory), and holes, edges of d or f bands and compounds of Pb, Bi or Po weren't tested."}, "notes": ["Spin–orbit coupling is left out. Where an edge is made of the levels of Te or Se, other than s levels, it can change that carrier's mass severalfold, and the other values change with the mass.", "Masses are in electron masses, at the polar phonons' energy from each band edge, and α is the Fröhlich coupling. The model leaves out short-range forces, which can trap a carrier whatever its α.", "The remaining notes are on the crystal's structure and ground state.", "r²SCAN puts Cu's and Ag's filled d levels too high, so such a compound's gap is typically 0.6 to 1.1 eV too narrow, and can close."], "structure": {"cell": {"a": 8.228, "b": 8.225, "c": 7.037, "beta": 124.99}, "sites": [["Cu", "4a", 0, 0.1375, 0], ["Al", "4a", 0.0245, 0.3869, 0.499], ["Te", "4a", 0.1355, 0.1218, 0.7498], ["Se", "4a", 0.1385, 0.3758, 0.2491]], "relaxed_in": "r²SCAN", "starting_structure": "a calculated one from the Open Quantum Materials Database"}, "values": {"electron_frohlich_coupling": 0.174, "electron_polaron_binding_meV": 6.6, "electron_polaron_mass_m_e": 0.15, "hole_frohlich_coupling": 0.327, "hole_polaron_binding_meV": 12, "hole_polaron_mass_m_e": 0.53, "mean_longitudinal_polar_phonon_meV": 38}, "ground_state": {"method": "r²SCAN", "program": "dft", "energy_above_hull_meV_per_atom": 16, "magnetic_order": "none"}, "notes_on_the_results": {"notes": ["ε∞ is 7.87 and ε₀ is 9.69, and 1/ε∞ − 1/ε₀, as a mean over directions, is 0.0239. The longitudinal polar modes that screen most lie between 22 and 45 meV.", "Electrons, at Γ: the conductivity mass is 0.15, and α uses ⟨√m⟩² = 0.14. Summed over the polar modes, α is 0.17, and with a mean phonon of 38 meV the length √(ħ/2mω) is 26.4 Å. The polaron is bound by 6.6 meV, and its mass is 0.15.", "Holes, at Γ: the conductivity mass is 0.49, and α uses ⟨√m⟩² = 0.52. Summed over the polar modes, α is 0.33, and with a mean phonon of 38 meV the length √(ħ/2mω) is 13.8 Å. The polaron is bound by 12.5 meV, and its mass is 0.53. With the band's anisotropy, the coupling adds to the polaron's mass, to first order, as α = 0.42 would in a round band. By direction and band, the masses run from about 0.17 to 1.3 or more, so one mass stands for them only roughly.", "Each band within 0.12 eV of an edge is calculated out to 0.4 Å⁻¹ from it, and interpolated smoothly between the calculated directions. The conductivity mass is from the carriers' mean squared speed in those bands, by Boltzmann's weights. Their kT is set to two fifths of the phonons' energy, so that a parabolic band's current would be carried at that energy.", "For the coupling and the range of masses, a band is taken as a parabola in each direction, which understates α and the polaron's mass where it flattens further out. Where it doesn't reach the phonons' energy, the parabola is fitted where it comes nearest to that, and is rough. In the coupling, a split-off band counts by its Boltzmann factor at 300 K, or is left out if it's over 0.04 eV away and flat in some direction. A polaron's mass is the conductivity mass times the factor that Feynman's whole solution gives for the ellipsoid that best fits its band."]}, "run_times": {"this_property": ["r²SCAN DFPT Γ-point phonons, permittivity and Born charges with their ground state (8 atoms, 75 k-points, 320-point k-mesh for the density and further k-points of its own for the field's response): 83 s on 16 vCPUs (AMD EPYC).", "r²SCAN single point with band energies (8 atoms, 60 k-points, bands at 105 k-points): 30 s on 4 vCPUs (AMD EPYC).", "Together these used 24 vCPU-minutes."]}}